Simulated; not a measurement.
{"material": "Al₀.₄₃₇₅Ga₀.₅₆₂₅N/In₀.₀₆₂₅Ga₀.₉₃₇₅N on GaN(0001)", "family": "junctions of wurtzite nitrides and oxides", "design": {"substrate": "GaN", "face": "0001", "first": "Al0.4375Ga0.5625N", "second": "In0.0625Ga0.9375N"}, "junction": "Al₀.₄₃₇₅Ga₀.₅₆₂₅N/In₀.₀₆₂₅Ga₀.₉₃₇₅N on GaN(0001)", "substrate": "GaN", "face": "0001", "method": "VASP. Each layer is strained to the substrate's lattice and relaxed in r²SCAN+rVV10. Its band edges are HSE06's, plus the shift that spin–orbit coupling gives the valence edge in r²SCAN. A superlattice of the two, relaxed in r²SCAN, lines them up. An alloy's conduction edge is the centre of its lowest unfolded valley.", "check_against_measurements": {"summary": "Against ten measured wurtzite junctions, all with GaN or ZnO as one side, changes in the barrier for holes were worse than predicting none. That comes from ScAlN on GaN, which missed a second-hand value (Jin et al., 2020, as quoted by Lonergan et al., 2026) by 0.79 eV. Our DFT code gives the same barrier within 0.01, and the cause is unchecked. Scandium was left out of these rules after that was seen. The other nine missed by 0.07 on average, where their measured barriers average only 0.11 and none is over 0.25, so they miss the bar too. Of four barriers for electrons, two came out at about half the measured value, and one at over twice it. Larger barriers are unchecked, and the gaps weren't scored.", "properties": {"barrier for electrons": {"bar": "missed, with only four measured junctions against the six needed, which were 0.18 eV off on barriers that average 0.33", "least_change_taken_as_resolved": "0.35 eV"}, "barrier for holes": {"bar": "missed, with an error in a change of 0.25 eV, or 0.09 without one junction with scandium, where predicting no change has 0.17 and the bar is half of that", "least_change_taken_as_resolved": "0.35 eV"}}, "failed": {"barrier for holes, counting one junction with scandium, which was then left out of the family": "an error in a change of 0.25 eV, against a bar of 0.09 and 0.17 for predicting no change"}}, "limits": "The atoms are at rest and the interfaces abrupt. Each layer is taken as coherent and uniform, whether or not it could be grown so. This method's gaps are mostly too small, by up to about 0.3 eV in cubic III–V compounds, 0.5 in cubic II–VI ones and 0.9 in ZnO, so it can close a narrow gap that is really open. On this polar face the layers' polarisation gives them fields. The barriers are the steps at the interfaces, without those. An alloy's small cell can split its top valence bands without any strain, which lifts its valence edge. The small cell also mixes the valleys, so the conduction edge can lie 0.3 eV above the cell's lowest level, and is then uncertain by about 0.1. The line-up is the mean over two cuts of the alloy's cell, of which the first is shown.", "definition": "A barrier is the step in energy that a carrier meets in passing from the first layer into the second, as the mean of the superlattice's two interfaces. For electrons it is the second layer's conduction edge less the first's, and for holes the first layer's valence edge less the second's.", "barriers_eV": {"HSE06": {"electrons": -0.667, "holes": -0.371}, "HSE06 with spin–orbit coupling": {"electrons": -0.667, "holes": -0.373}}, "alignment_as_calculated": "of type I, with both carriers in the second layer", "fields_along_0001_in_the_superlattices_layers_MV_per_cm": [2.3, -2.5], "first_layer": {"material": "Al0.4375Ga0.5625N", "cell": "one special quasirandom structure of 32 atoms", "unstrained_a_by_Vegards_law_A": 3.147, "mean_strain_in_plane_percent": 1.11, "strain_along_growth_axis_percent": -0.41, "mean_tensile_stress_in_plane_GPa": 5.3, "mean_bond_lengths_A": {"Al–N": 1.905, "Ga–N": 1.956}, "band_gap_eV": {"HSE06": 4.002, "HSE06 with spin–orbit coupling": 4.003}, "HSE06_valleys_above_conduction_edge_eV": {"Γ": [0.0], "U": [1.68, 1.68, 1.68], "M": [2.38, 2.34, 2.36], "K": [2.34]}, "r2SCAN_splitting_of_top_two_valence_bands_by_strain_and_the_cells_low_symmetry_eV": 0.102, "structure_before_relaxing": {"cell_A": [[6.364, 0.0, 0.0], [-3.182, 5.511, 0.0], [0.0, 0.0, 10.111]], "symbols": ["Al", "N", "Al", "N", "Ga", "N", "Ga", "N", "Al", "N", "Al", "N", "Ga", "N", "Ga", "N", "Ga", "N", "Ga", "N", "Al", "N", "Ga", "N", "Ga", "N", "Al", "N", "Ga", "N", "Al", "N"], "positions_A": [[0.0, 1.837, 1.264], [0.0, 1.837, 3.16], [1.591, 0.919, 3.792], [1.591, 0.919, 0.632], [0.0, 1.837, 6.319], [0.0, 1.837, 8.215], [1.591, 0.919, 8.847], [1.591, 0.919, 5.687], [-1.591, 4.593, 1.264], [-1.591, 4.593, 3.16], [0.0, 3.674, 3.792], [0.0, 3.674, 0.632], [-1.591, 4.593, 6.319], [-1.591, 4.593, 8.215], [0.0, 3.674, 8.847], [0.0, 3.674, 5.687], [3.182, 1.837, 1.264], [3.182, 1.837, 3.16], [4.773, 0.919, 3.792], [4.773, 0.919, 0.632], [3.182, 1.837, 6.319], [3.182, 1.837, 8.215], [4.773, 0.919, 8.847], [4.773, 0.919, 5.687], [1.591, 4.593, 1.264], [1.591, 4.593, 3.16], [3.182, 3.674, 3.792], [3.182, 3.674, 0.632], [1.591, 4.593, 6.319], [1.591, 4.593, 8.215], [3.182, 3.674, 8.847], [3.182, 3.674, 5.687]]}, "structure_after_relaxing": {"cell_A": [[6.364, 0.0, 0.0], [-3.182, 5.511, 0.0], [0.0, 0.0, 10.137]], "symbols": ["Al", "N", "Al", "N", "Ga", "N", "Ga", "N", "Al", "N", "Al", "N", "Ga", "N", "Ga", "N", "Ga", "N", "Ga", "N", "Al", "N", "Ga", "N", "Ga", "N", "Al", "N", "Ga", "N", "Al", "N"], "positions_A": [[0.004, 1.837, 1.272], [0.036, 1.854, 3.171], [1.59, 0.916, 3.771], [1.558, 0.897, 0.693], [0.008, 1.84, 6.3], [0.004, 1.841, 8.246], [1.594, 0.918, 8.867], [1.627, 0.935, 5.672], [-1.596, 4.592, 1.271], [-1.597, 4.593, 3.182], [-0.005, 3.673, 3.758], [-0.037, 3.655, 0.704], [-1.592, 4.592, 6.301], [-1.624, 4.574, 8.258], [-0.006, 3.675, 8.879], [-0.002, 3.676, 5.651], [3.18, 1.845, 1.264], [3.147, 1.861, 3.213], [4.774, 0.922, 3.787], [4.807, 0.941, 0.676], [3.174, 1.842, 6.308], [3.175, 1.878, 8.216], [4.767, 0.924, 8.853], [4.738, 0.937, 5.739], [1.601, 4.588, 1.263], [1.597, 4.553, 3.218], [3.188, 3.675, 3.786], [3.222, 3.694, 0.616], [1.592, 4.583, 6.311], [1.621, 4.569, 8.273], [3.185, 3.67, 8.855], [3.184, 3.634, 5.678]]}}, "second_layer": {"material": "In0.0625Ga0.9375N", "cell": "one special quasirandom structure of 32 atoms", "unstrained_a_by_Vegards_law_A": 3.204, "mean_strain_in_plane_percent": -0.69, "strain_along_growth_axis_percent": 0.42, "mean_tensile_stress_in_plane_GPa": -3.1, "mean_bond_lengths_A": {"Ga–N": 1.945, "In–N": 2.089}, "band_gap_eV": {"HSE06": 2.964, "HSE06 with spin–orbit coupling": 2.962}, "HSE06_valleys_above_conduction_edge_eV": {"Γ": [0.0], "U": [2.26, 2.26, 2.26], "K": [3.16], "M": [3.35, 3.35, 3.35]}, "r2SCAN_splitting_of_top_two_valence_bands_by_strain_and_the_cells_low_symmetry_eV": 0.008, "structure_before_relaxing": {"cell_A": [[6.364, 0.0, 0.0], [-3.182, 5.511, 0.0], [0.0, 0.0, 10.471]], "symbols": ["In", "N", "Ga", "N", "Ga", "N", "Ga", "N", "Ga", "N", "Ga", "N", "Ga", "N", "Ga", "N", "Ga", "N", "Ga", "N", "Ga", "N", "Ga", "N", "Ga", "N", "Ga", "N", "Ga", "N", "Ga", "N"], "positions_A": [[0.0, 1.837, 1.309], [0.0, 1.837, 3.272], [1.591, 0.919, 3.927], [1.591, 0.919, 0.654], [0.0, 1.837, 6.544], [0.0, 1.837, 8.508], [1.591, 0.919, 9.162], [1.591, 0.919, 5.89], [-1.591, 4.593, 1.309], [-1.591, 4.593, 3.272], [0.0, 3.674, 3.927], [0.0, 3.674, 0.654], [-1.591, 4.593, 6.544], [-1.591, 4.593, 8.508], [0.0, 3.674, 9.162], [0.0, 3.674, 5.89], [3.182, 1.837, 1.309], [3.182, 1.837, 3.272], [4.773, 0.919, 3.927], [4.773, 0.919, 0.654], [3.182, 1.837, 6.544], [3.182, 1.837, 8.508], [4.773, 0.919, 9.162], [4.773, 0.919, 5.89], [1.591, 4.593, 1.309], [1.591, 4.593, 3.272], [3.182, 3.674, 3.927], [3.182, 3.674, 0.654], [1.591, 4.593, 6.544], [1.591, 4.593, 8.508], [3.182, 3.674, 9.162], [3.182, 3.674, 5.89]]}, "structure_after_relaxing": {"cell_A": [[6.364, 0.0, 0.0], [-3.182, 5.511, 0.0], [0.0, 0.0, 10.472]], "symbols": ["In", "N", "Ga", "N", "Ga", "N", "Ga", "N", "Ga", "N", "Ga", "N", "Ga", "N", "Ga", "N", "Ga", "N", "Ga", "N", "Ga", "N", "Ga", "N", "Ga", "N", "Ga", "N", "Ga", "N", "Ga", "N"], "positions_A": [[0.0, 1.837, 1.336], [-0.0, 1.837, 3.447], [1.608, 0.909, 3.969], [1.684, 0.865, 0.591], [0.0, 1.837, 6.544], [0.0, 1.837, 8.511], [1.604, 0.911, 9.129], [1.599, 0.914, 5.917], [-1.582, 4.598, 1.297], [-1.587, 4.595, 3.269], [-0.0, 3.694, 3.969], [0.0, 3.781, 0.591], [-1.599, 4.588, 6.548], [-1.602, 4.587, 8.492], [-0.0, 3.69, 9.129], [0.0, 3.684, 5.917], [3.182, 1.827, 1.297], [3.182, 1.832, 3.269], [4.756, 0.909, 3.969], [4.68, 0.865, 0.591], [3.182, 1.846, 6.548], [3.182, 1.85, 8.492], [4.76, 0.911, 9.129], [4.765, 0.914, 5.917], [1.582, 4.598, 1.297], [1.587, 4.595, 3.269], [3.182, 3.674, 3.913], [3.182, 3.674, 0.661], [1.599, 4.588, 6.548], [1.602, 4.587, 8.492], [3.182, 3.674, 9.166], [3.182, 3.674, 5.872]]}}, "superlattice_before_relaxing": {"cell_A": [[6.364, 0.0, 0.0], [-3.182, 5.511, 0.0], [0.0, 0.0, 30.913]], "symbols": ["Al", "N", "Al", "N", "Ga", "N", "Ga", "N", "Al", "N", "Al", "N", "Ga", "N", "Ga", "N", "Ga", "N", "Ga", "N", "Al", "N", "Ga", "N", "Ga", "N", "Al", "N", "Ga", "N", "Al", "N", "Al", "N", "Al", "N", "Al", "N", "Al", "N", "Ga", "N", "Ga", "N", "Ga", "N", "Al", "N", "In", "N", "Ga", "N", "Ga", "N", "Ga", "N", "Ga", "N", "Ga", "N", "Ga", "N", "Ga", "N", "Ga", "N", "Ga", "N", "Ga", "N", "Ga", "N", "Ga", "N", "Ga", "N", "Ga", "N", "Ga", "N", "In", "N", "Ga", "N", "Ga", "N", "Ga", "N", "Ga", "N", "Ga", "N", "Ga", "N", "Ga", "N"], "positions_A": [[0.004, 1.837, 1.272], [0.036, 1.854, 3.171], [1.59, 0.916, 3.771], [1.558, 0.897, 0.693], [0.008, 1.84, 6.3], [0.004, 1.841, 8.246], [1.594, 0.918, 8.867], [1.627, 0.935, 5.672], [-1.596, 4.592, 1.271], [-1.597, 4.593, 3.182], [-0.005, 3.673, 3.758], [-0.037, 3.655, 0.704], [-1.592, 4.592, 6.301], [-1.624, 4.574, 8.258], [-0.006, 3.675, 8.879], [-0.002, 3.676, 5.651], [3.18, 1.845, 1.264], [3.147, 1.861, 3.213], [4.774, 0.922, 3.787], [4.807, 0.941, 0.676], [3.174, 1.842, 6.308], [3.175, 1.878, 8.216], [4.767, 0.924, 8.853], [4.738, 0.937, 5.739], [1.601, 4.588, 1.263], [1.597, 4.553, 3.218], [3.188, 3.675, 3.786], [3.222, 3.694, 0.616], [1.592, 4.583, 6.311], [1.621, 4.569, 8.273], [3.185, 3.67, 8.855], [3.184, 3.634, 5.678], [0.004, 1.837, 11.409], [0.036, 1.854, 13.307], [1.59, 0.916, 13.907], [1.558, 0.897, 10.829], [-1.596, 4.592, 11.408], [-1.597, 4.593, 13.318], [-0.005, 3.673, 13.894], [-0.037, 3.655, 10.84], [3.18, 1.845, 11.401], [3.147, 1.861, 13.349], [4.774, 0.922, 13.923], [4.807, 0.941, 10.812], [1.601, 4.588, 11.399], [1.597, 4.553, 13.354], [3.188, 3.675, 13.922], [3.222, 3.694, 10.752], [0.0, 1.837, 16.54], [0.0, 1.837, 18.652], [1.608, 0.909, 19.174], [1.684, 0.865, 15.795], [0.0, 1.837, 21.748], [0.0, 1.837, 23.715], [1.604, 0.911, 24.333], [1.599, 0.914, 21.121], [-1.582, 4.598, 16.502], [-1.587, 4.595, 18.474], [-0.0, 3.694, 19.174], [0.0, 3.781, 15.795], [-1.599, 4.588, 21.752], [-1.602, 4.587, 23.697], [-0.0, 3.69, 24.333], [0.0, 3.684, 21.121], [3.182, 1.827, 16.502], [3.182, 1.832, 18.474], [4.756, 0.909, 19.174], [4.68, 0.865, 15.795], [3.182, 1.846, 21.752], [3.182, 1.85, 23.697], [4.76, 0.911, 24.333], [4.765, 0.914, 21.121], [1.582, 4.598, 16.502], [1.587, 4.595, 18.474], [3.182, 3.674, 19.118], [3.182, 3.674, 15.866], [1.599, 4.588, 21.752], [1.602, 4.587, 23.697], [3.182, 3.674, 24.371], [3.182, 3.674, 21.077], [0.0, 1.837, 27.012], [0.0, 1.837, 29.124], [1.608, 0.909, 29.646], [1.684, 0.865, 26.267], [-1.582, 4.598, 26.974], [-1.587, 4.595, 28.946], [-0.0, 3.694, 29.646], [0.0, 3.781, 26.267], [3.182, 1.827, 26.974], [3.182, 1.832, 28.946], [4.756, 0.909, 29.646], [4.68, 0.865, 26.267], [1.582, 4.598, 26.974], [1.587, 4.595, 28.946], [3.182, 3.674, 29.59], [3.182, 3.674, 26.338]]}, "superlattice_after_relaxing": {"cell_A": [[6.364, 0.0, 0.0], [-3.182, 5.511, 0.0], [0.0, 0.0, 30.913]], "symbols": ["Al", "N", "Al", "N", "Ga", "N", "Ga", "N", "Al", "N", "Al", "N", "Ga", "N", "Ga", "N", "Ga", "N", "Ga", "N", "Al", "N", "Ga", "N", "Ga", "N", "Al", "N", "Ga", "N", "Al", "N", "Al", "N", "Al", "N", "Al", "N", "Al", "N", "Ga", "N", "Ga", "N", "Ga", "N", "Al", "N", "In", "N", "Ga", "N", "Ga", "N", "Ga", "N", "Ga", "N", "Ga", "N", "Ga", "N", "Ga", "N", "Ga", "N", "Ga", "N", "Ga", "N", "Ga", "N", "Ga", "N", "Ga", "N", "Ga", "N", "Ga", "N", "In", "N", "Ga", "N", "Ga", "N", "Ga", "N", "Ga", "N", "Ga", "N", "Ga", "N", "Ga", "N"], "positions_A": [[0.004, 1.838, 1.253], [0.037, 1.855, 3.155], [1.589, 0.917, 3.771], [1.565, 0.889, 0.686], [0.01, 1.841, 6.306], [0.006, 1.841, 8.246], [1.596, 0.919, 8.875], [1.628, 0.937, 5.667], [-1.592, 4.593, 1.28], [-1.595, 4.592, 3.182], [-0.004, 3.671, 3.762], [-0.038, 3.666, 0.69], [-1.59, 4.594, 6.304], [-1.622, 4.576, 8.256], [-0.004, 3.676, 8.884], [-0.001, 3.674, 5.649], [3.179, 1.842, 1.271], [3.148, 1.861, 3.213], [4.778, 0.924, 3.791], [4.799, 0.933, 0.674], [3.175, 1.842, 6.309], [3.176, 1.878, 8.213], [4.769, 0.925, 8.858], [4.74, 0.938, 5.737], [1.596, 4.588, 1.275], [1.598, 4.553, 3.221], [3.19, 3.675, 3.789], [3.222, 3.697, 0.636], [1.592, 4.583, 6.314], [1.622, 4.57, 8.271], [3.187, 3.671, 8.852], [3.186, 3.634, 5.676], [0.006, 1.84, 11.423], [0.038, 1.858, 13.324], [1.603, 0.906, 13.9], [1.559, 0.899, 10.834], [-1.598, 4.589, 11.406], [-1.601, 4.588, 13.306], [-0.005, 3.691, 13.897], [-0.035, 3.655, 10.84], [3.183, 1.852, 11.406], [3.149, 1.871, 13.349], [4.765, 0.913, 13.92], [4.81, 0.942, 10.815], [1.606, 4.586, 11.4], [1.604, 4.548, 13.345], [3.191, 3.68, 13.94], [3.225, 3.695, 10.741], [0.014, 1.846, 16.544], [-0.0, 1.838, 18.657], [1.605, 0.907, 19.176], [1.683, 0.862, 15.775], [-0.003, 1.835, 21.745], [-0.002, 1.836, 23.718], [1.603, 0.911, 24.329], [1.597, 0.912, 21.127], [-1.581, 4.599, 16.498], [-1.588, 4.595, 18.477], [-0.003, 3.693, 19.176], [-0.003, 3.783, 15.774], [-1.601, 4.587, 21.753], [-1.603, 4.586, 23.701], [-0.001, 3.689, 24.329], [-0.003, 3.683, 21.127], [3.173, 1.831, 16.503], [3.175, 1.833, 18.479], [4.753, 0.907, 19.163], [4.685, 0.868, 15.847], [3.181, 1.845, 21.749], [3.181, 1.848, 23.698], [4.757, 0.91, 24.332], [4.763, 0.913, 21.118], [1.581, 4.589, 16.503], [1.584, 4.589, 18.479], [3.18, 3.674, 19.119], [3.185, 3.676, 15.849], [1.597, 4.589, 21.749], [1.6, 4.587, 23.698], [3.18, 3.673, 24.365], [3.181, 3.674, 21.082], [-0.0, 1.837, 27.004], [0.001, 1.838, 29.119], [1.604, 0.903, 29.64], [1.684, 0.865, 26.267], [-1.583, 4.597, 26.966], [-1.587, 4.594, 28.937], [-0.006, 3.693, 29.642], [-0.0, 3.782, 26.267], [3.18, 1.826, 26.973], [3.179, 1.831, 28.951], [4.757, 0.909, 29.635], [4.678, 0.864, 26.272], [1.58, 4.596, 26.973], [1.584, 4.592, 28.951], [3.185, 3.676, 29.586], [3.18, 3.673, 26.339]]}, "run_times": ["r²SCAN+rVV10 relaxation of a strained layer in VASP, 2 runs (32 atoms): 1,260 to 2,400 s each on 16 vCPUs (Intel Xeon).", "r²SCAN and HSE06 levels of a strained layer in VASP, 2 runs (32 atoms): 2,213 to 2,507 s each on 16 vCPUs (AMD EPYC, Intel Xeon).", "r²SCAN levels of a strained layer, without and with spin–orbit coupling, in VASP, 2 runs (32 atoms): 656 to 1,528 s each on 16 vCPUs (Intel Xeon).", "r²SCAN relaxation of the superlattice in VASP, 2 runs (96 atoms): 2,294 to 2,956 s each on 60 vCPUs (AMD EPYC, Intel Xeon)."]}